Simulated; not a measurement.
{"formula": "Ba2YGeS5", "space_group": "Cmc2_1", "property": "Bader charges", "method": {"name": "r²SCAN+rVV10, with Bader's analysis of the density", "program": "our DFT code", "known_error": "In our tests on over 100 crystals, our DFT code's and VASP's mean charges of an element differed by 0.01 e in the median, and by about 0.3 e at most, in perchlorates, where our DFT code's match a calculation with all the electrons."}, "notes": ["Sites are numbered by element in the order of the structure's list, and are given only where an element's atoms differ by 0.05 e or more.", "A Bader charge is not an oxidation state: in a salt it's usually smaller, and in an alloy it also counts how the atoms share the space.", "Our own script averages the atoms' charges, and gives any maximum of the density on a bond between two like atoms of a non-metal or metalloid to those atoms.", "Electrons between the atoms, as in an electride, count as an atom's unless the density has a maximum there."], "values": {"mean_charges_e": {"Ba": 1.49, "Y": 2.02, "Ge": 1.06, "S": -1.21}, "charges_of_unlike_sites_e": {"S1": -0.96, "S2": -1.39, "S3": -1.23, "S4": -1.38, "S5": -1.11}, "mean_basin_volumes_Å3": {"Ba": 26.2, "Y": 15.0, "Ge": 15.5, "S": 30.9}}, "structure": {"cell": {"a": 4.294, "b": 17.641, "c": 12.523}, "sites": [["Ba", "4a", 0, 0.1187, 0], ["Ba", "4a", 0, 0.1277, 0.3574], ["Y", "4a", 0, 0.2023, 0.6596], ["Ge", "4a", 0, 0.4472, 0.2509], ["S", "4a", 0, 0.04, 0.6753], ["S", "4a", 0, 0.2997, 0.0229], ["S", "4a", 0, 0.319, 0.309], ["S", "4a", 0, 0.3495, 0.6774], ["S", "4a", 0, 0.4983, 0.9129]], "relaxed_in": "r²SCAN+rVV10", "starting_structure": "a calculated one from the Alexandria database"}, "ground_state": {"method": "r²SCAN+rVV10", "program": "our DFT code", "energy_above_hull_meV_per_atom": 71, "magnetic_order": "none"}, "run_times": {"this_property": ["Our DFT code, r²SCAN+rVV10 single point with Bader charges (18 atoms, 180 k-points): 40 s on 16 vCPUs (AMD EPYC)."]}}